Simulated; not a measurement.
{"series": "Responses to fields and strains: AlN with 12 La on cation sites, in a cell of 48 formula units, stress-free", "what_changes": "the dopants' arrangement", "about": "These values are gathered from the members' own records, and the series may have further members that aren't given here. A pair of members is compared in the methods that have both. The methods disagree on it if two put it in opposite orders, each by more than any stated margin, and it's otherwise too close to tell if one is within that margin. Signs are counted likewise. A percentage is null where the mean size is within the margin. Agreement between methods doesn't show that they're right.", "quantities": [{"quantity": "the wurtzite phase's static permittivity along c", "methods_and_checks": ["DFT, for one domain at 0 K, from structures that the learned potential PET-MAD proposed. Each functional has its own relaxations. Against measurements, the static permittivity of stress-free cells in r²SCAN+rVV10 had errors of −35 to +15% (9 values) in AlN and its alloys."], "members": [{"member": "in quasi-random arrangement 1", "r²SCAN+rVV10": 15.26, "r²SCAN": 15.38, "PBEsol": 16.3, "LDA": 16.0, "HSE06": 14.88}, {"member": "in quasi-random arrangement 2", "r²SCAN+rVV10": 15.6, "r²SCAN": 15.93, "PBEsol": 16.37, "LDA": 15.92, "HSE06": 15.5}, {"member": "in quasi-random arrangement 3", "r²SCAN+rVV10": 15.93, "r²SCAN": 17.08, "PBEsol": 17.74, "LDA": 16.39, "HSE06": 15.37}, {"member": "in quasi-random arrangement 4", "note": "No value in r²SCAN+rVV10. It had 1 of its 24 columns turn over."}, {"member": "filling adjacent basal planes in turn", "note": "Its own record lists a doubt. In r²SCAN+rVV10, r²SCAN, PBEsol, LDA and HSE06 the wurtzite cell would deform if it were wholly free, so its permittivity is only that of a held cell.", "r²SCAN": 13.92, "PBEsol": 14.94, "LDA": 14.68, "HSE06": 13.2}, {"member": "confined to every second basal plane", "r²SCAN+rVV10": 12.66, "r²SCAN": 12.8, "PBEsol": 13.46, "LDA": 13.21, "HSE06": 12.33}, {"member": "filling whole columns along c", "r²SCAN+rVV10": 14.06, "r²SCAN": 14.16, "PBEsol": 15.09, "LDA": 14.83, "HSE06": 13.7}]}, {"quantity": "the wurtzite phase's e33, in C/m²", "methods_and_checks": ["DFT, for one domain at 0 K, from structures that the learned potential PET-MAD proposed. Each functional has its own relaxations. Against measurements, the constants e of stress-free cells in r²SCAN+rVV10 had errors of −13 to +24% (14 values) in AlN and its alloys."], "members": [{"member": "in quasi-random arrangement 1", "r²SCAN+rVV10": 1.11, "r²SCAN": 1.06, "PBEsol": 1.25, "LDA": 1.29, "HSE06": 1.12}, {"member": "in quasi-random arrangement 2", "r²SCAN+rVV10": 1.03, "r²SCAN": 0.85, "PBEsol": 1.2, "LDA": 1.29, "HSE06": 0.91}, {"member": "in quasi-random arrangement 3", "r²SCAN+rVV10": 1.53, "r²SCAN": 1.85, "PBEsol": 1.97, "LDA": 1.65, "HSE06": 1.48}, {"member": "in quasi-random arrangement 4", "note": "No value in r²SCAN+rVV10. It had 1 of its 24 columns turn over."}, {"member": "filling adjacent basal planes in turn", "note": "No value in r²SCAN+rVV10. It's unstable against some strain, so nothing that rests on its stiffness is given."}, {"member": "confined to every second basal plane", "r²SCAN+rVV10": 0.68, "r²SCAN": 0.59, "PBEsol": 0.89, "LDA": 0.93, "HSE06": 0.7}, {"member": "filling whole columns along c", "r²SCAN+rVV10": 0.79, "r²SCAN": 0.75, "PBEsol": 0.93, "LDA": 0.96, "HSE06": 0.83}], "agreement": {"margin": 0.015, "all methods": {"on_each_member's_sign": {"agree": 5, "disagree": 0}, "on_each_pair's_order": {"agree": 9, "disagree": 0, "too_close_to_tell": 1}}, "r²SCAN against r²SCAN+rVV10": {"on_each_member's_sign": {"agree": 5, "disagree": 0}, "on_each_pair's_order": {"agree": 10, "disagree": 0}, "mean_difference": -0.008, "mean_absolute_difference_as_percent_of_the_mean_size": 13.2, "mean_absolute_difference_in_changes_between_members_as_percent_of_their_mean_size": 52.0}, "PBEsol against r²SCAN+rVV10": {"on_each_member's_sign": {"agree": 5, "disagree": 0}, "on_each_pair's_order": {"agree": 10, "disagree": 0}, "mean_difference": 0.22, "mean_absolute_difference_as_percent_of_the_mean_size": 21.4, "mean_absolute_difference_in_changes_between_members_as_percent_of_their_mean_size": 33.2}, "LDA against r²SCAN+rVV10": {"on_each_member's_sign": {"agree": 5, "disagree": 0}, "on_each_pair's_order": {"agree": 9, "disagree": 0, "too_close_to_tell": 1}, "mean_difference": 0.196, "mean_absolute_difference_as_percent_of_the_mean_size": 19.1, "mean_absolute_difference_in_changes_between_members_as_percent_of_their_mean_size": 17.8}, "HSE06 against r²SCAN+rVV10": {"on_each_member's_sign": {"agree": 5, "disagree": 0}, "on_each_pair's_order": {"agree": 10, "disagree": 0}, "mean_difference": -0.02, "mean_absolute_difference_as_percent_of_the_mean_size": 4.7, "mean_absolute_difference_in_changes_between_members_as_percent_of_their_mean_size": 19.3}}}, {"quantity": "the wurtzite phase's d33 with its plane clamped, in pm/V", "methods_and_checks": ["DFT, for one domain at 0 K, from structures that the learned potential PET-MAD proposed. Each functional has its own relaxations. Against measurements, the constants d of stress-free cells in r²SCAN+rVV10 had errors of −22 to +28% (9 values) in AlN and its alloys."], "members": [{"member": "in quasi-random arrangement 1", "r²SCAN+rVV10": 4.01, "r²SCAN": 3.89, "PBEsol": 4.86, "LDA": 4.79, "HSE06": 4.09}, {"member": "in quasi-random arrangement 2", "note": "Its own record lists a doubt. The wurtzite phase's softest strain has a modulus of 17 GPa in r²SCAN+rVV10, 44 GPa in r²SCAN, 48 GPa in PBEsol, 51 GPa in LDA and 44 GPa in HSE06, so the constants d that involve it are uncertain.", "r²SCAN+rVV10": 4.07, "r²SCAN": 3.49, "PBEsol": 4.98, "LDA": 5.05, "HSE06": 3.71}, {"member": "in quasi-random arrangement 3", "r²SCAN+rVV10": 6.18, "r²SCAN": 8.11, "PBEsol": 8.92, "LDA": 6.73, "HSE06": 5.94}, {"member": "in quasi-random arrangement 4", "note": "No value in r²SCAN+rVV10. It had 1 of its 24 columns turn over."}, {"member": "filling adjacent basal planes in turn", "note": "No value in r²SCAN+rVV10. It's unstable against some strain, so nothing that rests on its stiffness is given."}, {"member": "confined to every second basal plane", "r²SCAN+rVV10": 2.47, "r²SCAN": 2.18, "PBEsol": 3.45, "LDA": 3.44, "HSE06": 2.55}, {"member": "filling whole columns along c", "r²SCAN+rVV10": 2.48, "r²SCAN": 2.37, "PBEsol": 3.14, "LDA": 3.08, "HSE06": 2.6}], "agreement": {"margin": 0.05, "all methods": {"on_each_member's_sign": {"agree": 5, "disagree": 0}, "on_each_pair's_order": {"agree": 8, "disagree": 2}}, "r²SCAN against r²SCAN+rVV10": {"on_each_member's_sign": {"agree": 5, "disagree": 0}, "on_each_pair's_order": {"agree": 8, "disagree": 1, "too_close_to_tell": 1}, "mean_difference": 0.166, "mean_absolute_difference_as_percent_of_the_mean_size": 15.8, "mean_absolute_difference_in_changes_between_members_as_percent_of_their_mean_size": 57.7}, "PBEsol against r²SCAN+rVV10": {"on_each_member's_sign": {"agree": 5, "disagree": 0}, "on_each_pair's_order": {"agree": 9, "disagree": 0, "too_close_to_tell": 1}, "mean_difference": 1.23, "mean_absolute_difference_as_percent_of_the_mean_size": 32.0, "mean_absolute_difference_in_changes_between_members_as_percent_of_their_mean_size": 47.6}, "LDA against r²SCAN+rVV10": {"on_each_member's_sign": {"agree": 5, "disagree": 0}, "on_each_pair's_order": {"agree": 9, "disagree": 0, "too_close_to_tell": 1}, "mean_difference": 0.776, "mean_absolute_difference_as_percent_of_the_mean_size": 20.2, "mean_absolute_difference_in_changes_between_members_as_percent_of_their_mean_size": 13.7}, "HSE06 against r²SCAN+rVV10": {"on_each_member's_sign": {"agree": 5, "disagree": 0}, "on_each_pair's_order": {"agree": 8, "disagree": 1, "too_close_to_tell": 1}, "mean_difference": -0.064, "mean_absolute_difference_as_percent_of_the_mean_size": 4.6, "mean_absolute_difference_in_changes_between_members_as_percent_of_their_mean_size": 14.2}}}, {"quantity": "the wurtzite phase's thickness coupling kt², in %", "methods_and_checks": ["DFT, for one domain at 0 K, from structures that the learned potential PET-MAD proposed. Each functional has its own relaxations. Against measurements, the coupling of stress-free cells in r²SCAN+rVV10 had errors of −4 to +94% (7 values) in AlN and its alloys."], "members": [{"member": "in quasi-random arrangement 1", "r²SCAN+rVV10": 3.2, "r²SCAN": 3.0, "PBEsol": 4.0, "LDA": 4.2, "HSE06": 3.3}, {"member": "in quasi-random arrangement 2", "r²SCAN+rVV10": 2.9, "r²SCAN": 2.1, "PBEsol": 4.0, "LDA": 4.4, "HSE06": 2.4}, {"member": "in quasi-random arrangement 3", "r²SCAN+rVV10": 6.3, "r²SCAN": 9.0, "PBEsol": 10.0, "LDA": 7.1, "HSE06": 6.1}, {"member": "in quasi-random arrangement 4", "note": "No value in r²SCAN+rVV10. It had 1 of its 24 columns turn over."}, {"member": "filling adjacent basal planes in turn", "note": "No value in r²SCAN+rVV10. It's unstable against some strain, so nothing that rests on its stiffness is given."}, {"member": "confined to every second basal plane", "r²SCAN+rVV10": 1.5, "r²SCAN": 1.1, "PBEsol": 2.5, "LDA": 2.7, "HSE06": 1.6}, {"member": "filling whole columns along c", "r²SCAN+rVV10": 1.5, "r²SCAN": 1.4, "PBEsol": 2.1, "LDA": 2.2, "HSE06": 1.7}], "agreement": {"margin": 0.15, "all methods": {"on_each_member's_sign": {"agree": 5, "disagree": 0}, "on_each_pair's_order": {"agree": 8, "disagree": 2}}, "r²SCAN against r²SCAN+rVV10": {"on_each_member's_sign": {"agree": 5, "disagree": 0}, "on_each_pair's_order": {"agree": 9, "disagree": 0, "too_close_to_tell": 1}, "mean_difference": 0.24, "mean_absolute_difference_as_percent_of_the_mean_size": 27.3, "mean_absolute_difference_in_changes_between_members_as_percent_of_their_mean_size": 64.6}, "PBEsol against r²SCAN+rVV10": {"on_each_member's_sign": {"agree": 5, "disagree": 0}, "on_each_pair's_order": {"agree": 8, "disagree": 0, "too_close_to_tell": 2}, "mean_difference": 1.44, "mean_absolute_difference_as_percent_of_the_mean_size": 46.8, "mean_absolute_difference_in_changes_between_members_as_percent_of_their_mean_size": 57.5}, "LDA against r²SCAN+rVV10": {"on_each_member's_sign": {"agree": 5, "disagree": 0}, "on_each_pair's_order": {"agree": 8, "disagree": 1, "too_close_to_tell": 1}, "mean_difference": 1.04, "mean_absolute_difference_as_percent_of_the_mean_size": 33.8, "mean_absolute_difference_in_changes_between_members_as_percent_of_their_mean_size": 17.7}, "HSE06 against r²SCAN+rVV10": {"on_each_member's_sign": {"agree": 5, "disagree": 0}, "on_each_pair's_order": {"agree": 9, "disagree": 0, "too_close_to_tell": 1}, "mean_difference": -0.06, "mean_absolute_difference_as_percent_of_the_mean_size": 7.1, "mean_absolute_difference_in_changes_between_members_as_percent_of_their_mean_size": 15.0}}}, {"quantity": "the wurtzite phase's C33, in GPa", "methods_and_checks": ["DFT, for one domain at 0 K, from structures that the learned potential PET-MAD proposed. Each functional has its own relaxations. Against measurements, the stiffness of stress-free cells in r²SCAN+rVV10 had errors of −16 to +14% (19 values) in AlN and its alloys."], "members": [{"member": "in quasi-random arrangement 1", "r²SCAN+rVV10": 276.0, "r²SCAN": 273.0, "PBEsol": 256.0, "LDA": 270.0, "HSE06": 273.0}, {"member": "in quasi-random arrangement 2", "r²SCAN+rVV10": 253.0, "r²SCAN": 244.0, "PBEsol": 241.0, "LDA": 255.0, "HSE06": 245.0}, {"member": "in quasi-random arrangement 3", "r²SCAN+rVV10": 247.0, "r²SCAN": 229.0, "PBEsol": 220.0, "LDA": 246.0, "HSE06": 249.0}, {"member": "in quasi-random arrangement 4", "note": "No value in r²SCAN+rVV10. It had 1 of its 24 columns turn over."}, {"member": "filling adjacent basal planes in turn", "note": "No value in r²SCAN+rVV10. It's unstable against some strain, so nothing that rests on its stiffness is given."}, {"member": "confined to every second basal plane", "r²SCAN+rVV10": 275.0, "r²SCAN": 271.0, "PBEsol": 259.0, "LDA": 271.0, "HSE06": 274.0}, {"member": "filling whole columns along c", "r²SCAN+rVV10": 319.0, "r²SCAN": 316.0, "PBEsol": 297.0, "LDA": 313.0, "HSE06": 317.0}], "agreement": {"margin": 1.5, "all methods": {"on_each_member's_sign": {"agree": 5, "disagree": 0}, "on_each_pair's_order": {"agree": 8, "disagree": 2}}, "r²SCAN against r²SCAN+rVV10": {"on_each_member's_sign": {"agree": 5, "disagree": 0}, "on_each_pair's_order": {"agree": 9, "disagree": 0, "too_close_to_tell": 1}, "mean_difference": -7.4, "mean_absolute_difference_as_percent_of_the_mean_size": 2.7, "mean_absolute_difference_in_changes_between_members_as_percent_of_their_mean_size": 21.6}, "PBEsol against r²SCAN+rVV10": {"on_each_member's_sign": {"agree": 5, "disagree": 0}, "on_each_pair's_order": {"agree": 9, "disagree": 0, "too_close_to_tell": 1}, "mean_difference": -19.4, "mean_absolute_difference_as_percent_of_the_mean_size": 7.1, "mean_absolute_difference_in_changes_between_members_as_percent_of_their_mean_size": 21.6}, "LDA against r²SCAN+rVV10": {"on_each_member's_sign": {"agree": 5, "disagree": 0}, "on_each_pair's_order": {"agree": 9, "disagree": 0, "too_close_to_tell": 1}, "mean_difference": -3.0, "mean_absolute_difference_as_percent_of_the_mean_size": 1.4, "mean_absolute_difference_in_changes_between_members_as_percent_of_their_mean_size": 12.6}, "HSE06 against r²SCAN+rVV10": {"on_each_member's_sign": {"agree": 5, "disagree": 0}, "on_each_pair's_order": {"agree": 8, "disagree": 1, "too_close_to_tell": 1}, "mean_difference": -2.4, "mean_absolute_difference_as_percent_of_the_mean_size": 1.2, "mean_absolute_difference_in_changes_between_members_as_percent_of_their_mean_size": 13.2}}}]}